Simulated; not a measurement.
{"formula": "Ge3N4", "space_group": "I-43d", "property": "lattice thermal conductivity", "of": {"temperature_K": 300}, "method": {"name": "the phonons' Boltzmann equation with three-phonon, four-phonon and isotope scattering, and wave-like tunnelling between branches, on forces from r²SCAN", "program": "The DFT code, phono3py 4.13 and FourPhonon 1.3, with our own scripts for the force constants and the isotopes' scattering", "known_error": "In our test of r²SCAN near 300 K on 44 crystals that are bonded in three dimensions, it lay typically 13% above single crystals' measured values and 50% above polycrystals', and one in ten was off by a factor of 2. Our tests used an earlier version of our scripts."}, "notes": ["The conductivity is a mean over directions, for the perfect lattice as it is at 0 K, whether or not that survives to this temperature.", "The force constants were fitted to the forces in 56 randomly displaced supercells, with Born charges found by perturbation theory with r²SCAN.", "The strongest bonds set the cubic forces' share, which says little of a loosely held atom.", "The carriers' medians are weighted by the heat that each mode carries, and that of the free path needn't be the product of the other two. These medians follow whichever modes still carry the heat, so more scattering can raise them.", "Branches are counted from the lowest at each wavevector.", "The phonons' mesh has 729 wavevectors, and a listed mode's share of the heat is that of all its equivalent wavevectors together. The modes nearest Γ also stand for the longer waves that the mesh misses, so their shares, and those of the lowest frequencies, depend on the mesh.", "Tunnelling between branches is in the conductivity, and is left out of the shares of the heat and of the medians.", "Wavevectors q are in the reciprocal axes of the conventional cell.", "The remaining notes are on the crystal's structure and ground state.", "A real form can lie above another if it is made at high pressure or temperature. DFT can also misrank two forms, as r²SCAN puts rutile above anatase, and hcp Co above bcc.", "The gap in r²SCAN is typically 20 to 30% too narrow, by our tests."], "caution": "The crystal's structure or ground state is in some doubt; see the notes after the results.", "structure": {"cell": {"a": 6.806}, "sites": [["Ge", "12a", 0.375, 0, 0.25], ["N", "16c", 0.2227, 0.2227, 0.2227]], "relaxed_in": "r²SCAN", "starting_structure": "a calculated one from the Alexandria database"}, "values": {"conductivity_W_per_m_K": 83, "isotopically_pure_conductivity_W_per_m_K": 97, "conductivity_in_100_nm_grains_W_per_m_K": 31, "frequency_below_which_heat_is_carried_in_100_nm_grains_cm-1": {"50%": 166, "90%": 327}, "percent_of_heat_by_the_lowest_three_branches_in_100_nm_grains": 45, "lattice_thermal_diffusivity_mm2_per_s": 34, "isochoric_heat_capacity_MJ_per_m3_K": 2.42, "heat_carriers": {"median_free_path_nm": null, "median_speed_km_per_s": 3.9, "median_lifetime_ps": null, "percent_of_heat_capacity_that_carries_half_the_heat": null}, "frequency_below_which_heat_is_carried_cm-1": {"50%": 95, "90%": 255}, "percent_of_heat_by_frequency_cm-1": {"0 to 50": 14, "50 to 100": 37, "100 to 150": 21, "150 to 200": 12, "200 to 250": 6, "250 to 300": 5, "300 to 350": 2, "over 350": 3}, "percent_of_heat_by_branch": {"1": 29, "2": 24, "3": 20, "4": 2, "5": 3, "6": 2, "7 to 42": 20}, "modes_that_carry_the_most_heat": [{"branch": 3, "at": "q = (1/9, 1/9, 0)", "equivalent_wavevectors": 12, "frequency_cm-1": 63, "speed_km_per_s": 8.0, "lifetime_ps": null, "percent_of_heat": null}, {"branch": 2, "at": "q = (1/9, 1/9, 0)", "equivalent_wavevectors": 12, "frequency_cm-1": 40, "speed_km_per_s": 5.1, "lifetime_ps": null, "percent_of_heat": null}, {"branch": 1, "at": "q = (1/9, 1/9, 0)", "equivalent_wavevectors": 12, "frequency_cm-1": 25, "speed_km_per_s": 3.2, "lifetime_ps": null, "percent_of_heat": null}, {"branch": 2, "at": "q = (2/9, 1/9, 1/9)", "equivalent_wavevectors": 24, "frequency_cm-1": 62, "speed_km_per_s": 4.8, "lifetime_ps": null, "percent_of_heat": null}, {"branch": 3, "at": "q = (2/9, 1/9, 1/9)", "equivalent_wavevectors": 24, "frequency_cm-1": 107, "speed_km_per_s": 7.4, "lifetime_ps": null, "percent_of_heat": null}, {"branch": 1, "at": "q = (2/9, 1/9, 1/9)", "equivalent_wavevectors": 24, "frequency_cm-1": 51, "speed_km_per_s": 3.8, "lifetime_ps": null, "percent_of_heat": null}, {"branch": 1, "at": "q = (1/3, 1/9, 0)", "equivalent_wavevectors": 24, "frequency_cm-1": 74, "speed_km_per_s": 5.3, "lifetime_ps": null, "percent_of_heat": null}, {"branch": 1, "at": "q = (1/3, 2/9, 1/9)", "equivalent_wavevectors": 48, "frequency_cm-1": 72, "speed_km_per_s": 3.6, "lifetime_ps": null, "percent_of_heat": null}], "heat_capacity_weighted_anharmonic_linewidth_percent_of_frequency": 0.18, "cubic_forces_at_classical_thermal_displacements_percent_of_harmonic": 12, "four_phonon_percent_of_heat_carrying_phonons_scattering": 3, "tunnelling_percent_of_conductivity": 1}, "ground_state": {"method": "r²SCAN", "program": "dft", "energy_above_hull_meV_per_atom": 58, "magnetic_order": "none"}, "notes_on_the_results": {"notes": ["The isotopes' scattering is by Tamura's formula, with each atom's density of modes from our own sum over 23,809 wavevectors, in place of phono3py's widths. The Boltzmann equation's time includes two further solutions that were made as checks.", "In a piezoelectric crystal single modes' lifetimes are sensitive to the dynamical quadrupoles, which are left out. So the listed modes have no lifetimes or shares of the heat, and only the speed is given for the carriers.", "The conductivity would be 3% higher without four-phonon scattering, and 1% lower in the relaxation-time approximation.", "Our own correction for the longest sound waves, which phono3py's mesh samples poorly, gives 12% of the conductivity.", "The grains' walls are taken to scatter every phonon. The conductivity in grains includes 0.84 W/(m K) of tunnelling, which was calculated again with the walls' scattering added to the modes' widths.", "By the fitted force constants, the lowest optical mode at Γ is 153 cm⁻¹, with 90% of its kinetic energy on Ge; and the lowest mode of the waves that double the cell, at N, is 104 cm⁻¹, moving the atoms mostly across the wavevector, with 84% of its kinetic energy on Ge and 16% on N. A mode can be low because its atoms are heavy, so these shares needn't show which atom is held most loosely.", "A separate calculation of its harmonic spectrum, by frozen waves, found no imaginary mode at its own wavevectors.", "The remaining notes are on the crystal's structure and ground state.", "The crystal lies 58 meV per atom above another structure of this formula, one from the Materials Project in space group P31c."]}, "run_times": {"this_property": ["Drawing of randomly displaced supercells: 2 s on 4 vCPUs (Intel Xeon).", "r²SCAN single point, 46 runs: from 6 s (56 atoms, 2×2×2 k-mesh) to 17 s (70 atoms, 12 k-points) on 16 vCPUs (AMD EPYC), summing to 8.2 min.", "r²SCAN single point, 14 runs: from 14 s (56 atoms, 4 k-points) to 24 s (70 atoms, 4 k-points) on 4 vCPUs (AMD EPYC), summing to 4.6 min.", "r²SCAN DFPT permittivity and Born charges with their ground state (14 atoms, 5×5×5 k-mesh, further k-points of its own for the field's response): 14 s on 16 vCPUs (AMD EPYC).", "phono3py and FourPhonon, phonon Boltzmann transport with three-phonon scattering and randomly sampled four-phonon processes, after a fit of force constants to given forces (14 atoms, 729 three-phonon q-points): 2.6 min on 16 vCPUs (AMD EPYC).", "Together these used 3.2 vCPU-hours."]}}